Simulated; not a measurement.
{"formula": "Cs2Li2PuO6", "space_group": "R-3m", "property": "refractive index and optical absorption", "method": {"name": "r²SCAN with spin–orbit coupling, by independent particles, with the shift that would give HSE06's gap without the coupling, and without excitons, local fields or phonons", "program": "dft", "known_error": "In our tests it missed 15 measured gaps of compounds of Tl, Pb or Bi by 0.4 eV on average, mostly too low, and eight refractive indices were 4% too high."}, "notes": ["Each transition is smeared by 0.1 eV, which limits how well an onset is placed.", "The remaining notes are on the crystal's structure and ground state.", "The ground state's two gaps alone don't show whether spin–orbit coupling has inverted the bands.", "Where empty 5f levels set the gap, that in r²SCAN can be far narrower than a hybrid functional's, and we haven't tested it against measurement.", "With spin–orbit coupling a gap in r²SCAN is usually too narrow, unless the bands are inverted, so it needn't be nearer the real one than the gap without."], "caution": "Some of these results are doubtful; see the notes after them.", "values": {"refractive_index_at_long_wavelengths": 1.94, "electronic_permittivity": 3.75, "refractive_index_at_589_nm": 2.06, "birefringence_at_long_wavelengths": 0.012, "birefringence_at_589_nm": 0.007, "abbe_number": null, "onset_of_direct_absorption_at_1_per_μm_eV": 2.27, "onset_above_band_gap_eV": 0.09, "onset_of_direct_absorption_at_10_per_μm_eV": 3.97, "direct_absorption_at_589_nm_per_μm": 0, "efficiency_of_an_ideal_solar_cell_0.5_μm_thick_by_direct_absorption_percent": 14.3}, "structure": {"cell": {"a": 5.979, "c": 18.497}, "sites": [["Cs", "6c", 0, 0, 0.2161], ["Li", "6c", 0, 0, 0.394], ["Pu", "3a", 0, 0, 0], ["O", "18h", 0.1531, 0.8469, 0.0626]], "relaxed_in": "r²SCAN", "starting_structure": "a calculated one from the Alexandria database"}, "ground_state": {"method": "r²SCAN", "program": "dft", "energy_above_hull_meV_per_atom": 107, "magnetic_order": "none"}, "notes_on_the_results": {"notes": ["Every transition is moved up by 1.82 eV, which without the coupling would make the least direct gap 2.50 eV, as in HSE06. The coupling narrows r²SCAN's least direct gap by 0.32 eV, to 0.36 eV, which the shift makes 2.18 eV. It narrows r²SCAN's band gap by 0.32 eV, and the same change turns the 2.50 eV in HSE06 into 2.18 eV.", "The polarisations' onsets lie close together: their spread, from where one reaches 1 per μm to where all do, is 0.08 eV.", "Up to 9 eV, the mean ε₂, smoothed by 0.1 eV, has peaks of 0.84 at 2.8 eV, 6.2 at 4.2 eV, 2.4 at 6.4 eV and 4.6 at 7.6 eV.", "The mean index rises by 0.1055 from 656 to 486 nm, for an Abbe number of 10.1, which doesn't count, since the crystal absorbs at or near those wavelengths.", "Sunlight (AM1.5G) offers 11.0 mA/cm² above the band gap of 2.18 eV, of which a film 500 nm thick on a mirror, with no reflection at its front, absorbs 8.3. With only the radiative loss of a perfect absorber with that gap, a film's efficiency would be 14.3%. That is as uncertain as the absorption near the edge.", "Without the coupling, by the same functional and shift, absorption would reach 1 per μm at 3.56 eV, which is 1.06 eV above its band gap of 2.50 eV; the index at 589 nm would be 2.02; a film's efficiency would be 3.2%.", "The shift exceeds the unshifted direct gap with the coupling, so the strength of the absorption near the edge is uncertain. r²SCAN misplaces the f levels of Pu, so the transitions from or to them are unreliable.", "HSE06's own gap with the coupling is 2.06 eV, where this spectrum takes 2.18."]}, "run_times": {"this_property": ["r²SCAN single point (11 atoms, 4×4×4 k-mesh): 6 s on 4 vCPUs (Intel Xeon).", "HSE06 single point with band energies (11 atoms, 108 k-points, bands at 3 k-points): 2.1 min on 16 vCPUs (Intel Xeon).", "r²SCAN+SOC single point with band energies (11 atoms, 108 k-points, with a search for the band edges over many further k-points): 51 s on 16 vCPUs (Intel Xeon).", "r²SCAN+SOC ground state and band symmetries (11 atoms, 6×6×6 k-mesh): 36 s on 16 vCPUs (Intel Xeon).", "r²SCAN+SOC single point with independent-particle optics (11 atoms, 320 k-points, 8,640-point k-mesh for the optics, 102 empty bands): 23 min on 32 vCPUs (Intel Xeon).", "r²SCAN single point with independent-particle optics (11 atoms, 320 k-points, 8,640-point k-mesh for the optics, 51 empty bands): 3.1 min on 16 vCPUs (Intel Xeon).", "r²SCAN single point with independent-particle optics (11 atoms, 196 k-points, 51 empty bands, k·p interpolation between the k-points): 3.3 min on 4 vCPUs (Intel Xeon).", "Together these used 14 vCPU-hours."]}}